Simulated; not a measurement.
{"formula": "AgCl4F", "space_group": "C2/c", "property": "refractive index and optical absorption", "method": {"name": "r²SCAN+rVV10 by independent particles, moved to HSE06's gap, without excitons, local fields, phonons or spin–orbit coupling", "program": "dft", "known_error": "In our tests on 54 crystals with direct gaps over 1.2 eV, it missed the refractive index measured below the gap by 3% on average, while Abbe numbers were about a quarter too high, and absorption near the edge was often only half the measured."}, "notes": ["Local fields would lower the index and the absorption most for light polarised perpendicular to its layers. In our tests on four layered semiconductors, that index less the one within the layers was 0.2 to 0.6 too high, so a large birefringence may be half the real one, and a small one many times too small or of the wrong sign.", "If this gap lies between the filled and the empty d levels of Ag, excitations within that shell can absorb light far below it.", "The onsets share the error of HSE06's gap. In our one test on a compound with trivalent Cu, Ag or Au, the mixed-valent AgO, HSE06's gap was a few tenths of an eV narrower than the measured one, though it often overstates other metals' gaps between d levels.", "Coordinates of k are in the reciprocal axes of the conventional cell.", "The remaining notes are on the crystal's structure and ground state.", "r²SCAN+rVV10 puts Cu's and Ag's filled d levels too high, so such a compound's gap is typically 1 to 2 eV too narrow, and can close."], "caution": "The crystal's structure or ground state is in some doubt; see the notes after the results.", "structure": {"cell": {"a": 10.805, "b": 16.992, "c": 3.91, "beta": 124.45}, "sites": [["Ag", "4e", 0, 0.1826, 0.25], ["Cl", "8f", 0.1666, 0.3401, 0.771], ["Cl", "8f", 0.185, 0.084, 0.2288], ["F", "4e", 0, 0.7461, 0.25]], "relaxed_in": "r²SCAN+rVV10", "starting_structure": "a calculated one from the Alexandria database"}, "values": {"refractive_index_at_long_wavelengths": 1.84, "electronic_permittivity": 3.38, "refractive_index_at_589_nm": 1.9, "refractive_index_at_589_nm_by_polarisation": {"nearly perpendicular to the ab plane": 1.61, "along b": 1.95, "at 3° from a": 2.12}, "birefringence_at_long_wavelengths": 0.443, "birefringence_at_589_nm": 0.513, "abbe_number": 16, "onset_of_direct_absorption_at_1_per_μm_eV": 3.06, "onset_above_band_gap_eV": 0.23, "onset_of_direct_absorption_at_10_per_μm_eV": 3.81, "direct_absorption_at_589_nm_per_μm": 0, "efficiency_of_an_ideal_solar_cell_0.5_μm_thick_by_direct_absorption_percent": 3.9}, "ground_state": {"method": "r²SCAN+rVV10", "program": "dft", "energy_above_hull_meV_per_atom": 138, "magnetic_order": "none"}, "notes_on_the_results": {"notes": ["Every transition is moved up by 1.29 eV, which makes the least direct gap 2.83 eV, as in HSE06. That is also its band gap.", "The transition across r²SCAN+rVV10's least direct gap, at the zone-boundary point k = (0, 1, 0), is forbidden or nearly so: its Kane energy 2|p|²/m is under 0.01 eV. No transition at that point up to 3.0 eV higher has a mean Kane energy of 1 eV.", "Some polarisation reaches 1 per μm at 2.95 eV, and at 3.60 eV all of them do, a spread of 0.65 eV. The first polarisation lies at 11° from a and the last at 53° from c, 83° apart.", "Up to 10 eV, the mean ε₂, smoothed by 0.1 eV, has peaks of 2.3 at 4.2 eV and 4.3 at 6.6 eV.", "Sunlight (AM1.5G) offers 2.9 mA/cm² above the band gap of 2.83 eV, of which a film 500 nm thick on a mirror, with no reflection at its front, absorbs 1.7. With only the radiative loss of a perfect absorber with that gap, a film's efficiency would be 3.9%.", "In hindsight, the test on AgO probably shows no error of HSE06's.", "The remaining notes are on the crystal's structure and ground state.", "The crystal's relaxation moved far from the starting structure.", "Another structure of this formula, one from Alexandria in space group P-1, lies 32 meV per atom below the crystal."]}, "run_times": {"this_property": ["HSE06 single point with band energies (12 atoms, 45 k-points, bands at 5 k-points): 11 s on 16 vCPUs (AMD EPYC).", "r²SCAN+rVV10 single point with independent-particle optics (12 atoms, 63 k-points, 109 bands, k·p interpolation between the k-points): 69 s on 4 vCPUs (Intel Xeon).", "r²SCAN+rVV10 single point with independent-particle optics (12 atoms, 63 k-points, 1 k-point for the optics, 22 empty bands): 44 s on 4 vCPUs (Intel Xeon).", "Together these used 10 vCPU-minutes."]}}